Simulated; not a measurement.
{"formula": "NbRh3Ga2", "space_group": "P4/mmm", "property": "relaxed structure and formation energy", "method": {"name": "r²SCAN", "program": "dft", "known_error": "On alloys and other crystals with few anions or none in our tests, it missed measured formation enthalpies by 0.05 eV per atom and volumes by 1.5% on average. Its competing phases and elements may have used any of our builds. Put on one zero, their energies agreed within 0.13 meV per atom in nine of ten, but about one magnetic run in fifty ended in another state."}, "notes": ["A learned potential took the relaxation's first steps, and DFT finished it. No distortion of lower symmetry was looked for, except any that an order of spins or orbitals brings, so the crystal may be unstable against one.", "The hull is built from a list of measured and predicted phases of these elements, in the same method. Most of those were relaxed by a learned potential and then loosely by DFT, which in a few left the potential's cell as it was.", "In our tests the cohesive energies of 22 transition metals missed by 0.4 eV per atom on average, and a compound carries its elements' errors in proportion.", "The states at the Fermi level are averaged over about 0.1 eV.", "A label such as Rh1 counts that element's sites, in the structure's order.", "The formation energy is relative to bcc Nb, fcc Rh and α-Ga.", "Our list of phases has no other structure of this formula, so none was compared."], "structure": {"cell": {"a": 2.909, "c": 10.072}, "sites": [["Nb", "1a", 0, 0, 0], ["Rh", "1d", 0.5, 0.5, 0.5], ["Rh", "2h", 0.5, 0.5, 0.1905], ["Ga", "2g", 0, 0, 0.3423]], "relaxed_in": "r²SCAN", "before_relaxation": {"source": "a calculated one from the Alexandria database", "space_group": "P4/mmm", "cell": {"a": 2.936, "c": 10.186}, "sites": [["Nb", "1a", 0, 0, 0], ["Rh", "1d", 0.5, 0.5, 0.5], ["Rh", "2h", 0.5, 0.5, 0.1886], ["Ga", "2g", 0, 0, 0.3418]]}}, "values": {"formation_energy_eV_per_atom": -0.688, "energy_above_hull_meV_per_atom": 13, "cohesive_energy_eV_per_atom": 5.43, "band_gap_eV": 0.0, "states_at_fermi_level_per_eV_per_atom": 0.32, "unenhanced_sommerfeld_coefficient_mJ_per_K2_per_mol_of_atoms": 0.76, "density_g_per_cm3": 10.54, "volume_Å3_per_atom": 14.21, "magnetic_order": "none", "dimensions_of_bonding": 3, "is_polar": false, "nearest_neighbours_Å": {"Rh–Ga": 2.56, "Nb–Rh": 2.81}, "neighbours": {"Nb": "8 Rh at 2.81 Å and 4 Nb at 2.91 Å [cuboctahedron]", "Rh1": "8 Ga at 2.60 Å and 6 Rh (4 at 2.91 and 2 at 3.12 Å)", "Rh2": "4 Ga at 2.56 Å, 4 Nb at 2.81 Å and 5 Rh (4 at 2.91 and 1 at 3.12 Å)", "Ga": "8 Rh (4 at 2.56 and 4 at 2.60 Å) and 4 Ga at 2.91 Å"}, "shortest_distances_of_other_pairs_Å": {"Nb–Ga": 3.45}, "lowest_mixture_of_other_formulas": [{"formula": "Rh2NbGa", "space_group": "I4/mmm", "share_of_atoms": 0.667, "formation_energy_eV_per_atom": -0.687, "structure_is_from": "Alexandria"}, {"formula": "RhGa", "space_group": "Pm-3m", "share_of_atoms": 0.333, "formation_energy_eV_per_atom": -0.727, "structure_is_from": "the Materials Project"}], "energy_above_that_mixture_meV_per_atom": 13}, "notes_on_the_results": {"notes": ["The relaxed crystal is itself among the listed phases, one from Alexandria.", "No lower state came from starting with parallel or opposed spins. The first, coarse run had moments, which died in the relaxation."]}, "run_times": {"relaxation_and_ground_state": ["The learned potential PET-MAD, first guess at the structure, which DFT may not use (6 atoms): 13 s on 4 vCPUs (Intel Xeon).", "r²SCAN single point, 11 runs: from 7 s (6 atoms, 392 k-points, light settings) to 24 s (12 atoms, 200 k-points, spin-polarised, light settings) on 4 vCPUs (AMD EPYC), summing to 2.5 min.", "r²SCAN relaxation, 2 runs (6 atoms, 486 k-points, spin-polarised, 5 steps): 10 s each on 16 vCPUs (AMD EPYC).", "r²SCAN single point with band energies (6 atoms, 512 k-points, bands at 256 k-points): 15 s on 4 vCPUs (AMD EPYC).", "Together these used 17 vCPU-minutes."]}}